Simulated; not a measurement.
{"formula": "Rb2Be2Si2O7", "space_group": "Pnn2", "property": "infrared spectrum", "method": {"name": "r²SCAN, from the harmonic vibrations at Γ and the Born charges", "program": "dft", "known_error": "In our tests of r²SCAN on 200 measured infrared and Raman lines of 41 crystals, half of the frequencies were within 1.6% and nine in ten within 7%, soft ones worst, but no intensity was compared with a measurement."}, "notes": ["By symmetry, the optical modes are 18A2, seen in Raman spectra alone; and 17A1 + 20B1 + 20B2, seen in both Raman and infrared spectra.", "Only a few kinds of bond are examined in naming a mode's motion, so it may also stretch others.", "The lines are at their harmonic, transverse frequencies. Stability away from Γ wasn't calculated. Intensities are areas, averaged over directions and for a mole of the formula as it's written. A relative one has the largest as 100, and is null where symmetry forbids the line. Brackets give the direction of the field that is absorbed. Only the main shares of the kinetic energy are given.", "The remaining notes are on the crystal's structure and ground state.", "The gap in r²SCAN is typically 20 to 30% too narrow, by our tests."], "structure": {"cell": {"a": 5.146, "b": 8.307, "c": 8.917}, "sites": [["Rb", "2a", 0, 0, 0], ["Rb", "2b", 0, 0.5, 0.0518], ["Be", "4c", 0.0026, 0.257, 0.6869], ["Si", "4c", 0.0022, 0.1976, 0.3561], ["O", "2a", 0, 0, 0.3665], ["O", "4c", 0.0765, 0.2634, 0.5208], ["O", "4c", 0.215, 0.2461, 0.8064], ["O", "4c", 0.2166, 0.2499, 0.2334]], "relaxed_in": "r²SCAN", "starting_structure": "a calculated one from the Materials Project"}, "values": {"infrared_active_lines": 57, "strongest_line_cm-1": 1055, "its_intensity_km_per_mol": 1900, "total_intensity_km_per_mol": 8887, "highest_polar_longitudinal_frequency_cm-1": 1195, "lines": [{"frequency_cm-1": 27, "symmetry": "B1 (∥ a)", "relative_intensity": 0, "raman_active": true, "kinetic_energy": "O 56%, Rb 34%"}, {"frequency_cm-1": 44, "symmetry": "A1 (∥ c)", "relative_intensity": 0, "raman_active": true, "kinetic_energy": "O 66%, Rb 25%"}, {"frequency_cm-1": 51, "symmetry": "B2 (∥ b)", "relative_intensity": 0, "raman_active": true, "kinetic_energy": "O 51%, Rb 47%"}, {"frequency_cm-1": 58, "symmetry": "B1 (∥ a)", "relative_intensity": 0, "raman_active": true, "kinetic_energy": "Rb 52%, O 35%"}, {"frequency_cm-1": 65, "symmetry": "A1 (∥ c)", "relative_intensity": 0, "raman_active": true, "kinetic_energy": "O 51%, Rb 29%"}, {"frequency_cm-1": 66, "symmetry": "B1 (∥ a)", "relative_intensity": 0, "raman_active": true, "kinetic_energy": "O 48%, Rb 31%, Si 19%"}, {"frequency_cm-1": 67, "symmetry": "A2", "relative_intensity": null, "raman_active": true, "kinetic_energy": "O 56%, Rb 37%"}, {"frequency_cm-1": 71, "symmetry": "B2 (∥ b)", "relative_intensity": 0, "raman_active": true, "kinetic_energy": "Rb 79%, O 19%"}, {"frequency_cm-1": 74, "symmetry": "A2", "relative_intensity": null, "raman_active": true, "kinetic_energy": "Rb 68%, O 30%"}, {"frequency_cm-1": 76, "symmetry": "B2 (∥ b)", "relative_intensity": 1, "raman_active": true, "kinetic_energy": "Rb 64%, O 26%"}, {"frequency_cm-1": 80, "symmetry": "A2", "relative_intensity": null, "raman_active": true, "kinetic_energy": "Rb 64%, O 32%"}, {"frequency_cm-1": 91, "symmetry": "B1 (∥ a)", "relative_intensity": 0, "raman_active": true, "kinetic_energy": "Rb 58%, O 31%"}, {"frequency_cm-1": 93, "symmetry": "B2 (∥ b)", "relative_intensity": 1, "raman_active": true, "kinetic_energy": "Rb 75%, O 18%"}, {"frequency_cm-1": 98, "symmetry": "A1 (∥ c)", "relative_intensity": 0, "raman_active": true, "kinetic_energy": "Rb 53%, O 40%"}, {"frequency_cm-1": 102, "symmetry": "B1 (∥ a)", "relative_intensity": 0, "raman_active": true, "kinetic_energy": "Rb 48%, O 47%"}, {"frequency_cm-1": 108, "symmetry": "B1 (∥ a)", "relative_intensity": 0, "raman_active": true, "kinetic_energy": "Rb 68%, O 27%"}, {"frequency_cm-1": 110, "symmetry": "B2 (∥ b)", "relative_intensity": 0, "raman_active": true, "kinetic_energy": "Rb 59%, O 37%"}, {"frequency_cm-1": 111, "symmetry": "A1 (∥ c)", "relative_intensity": 3, "raman_active": true, "kinetic_energy": "Rb 44%, O 36%, Si 15%"}, {"frequency_cm-1": 118, "symmetry": "B1 (∥ a)", "relative_intensity": 3, "raman_active": true, "kinetic_energy": "Rb 57%, O 29%"}, {"frequency_cm-1": 123, "symmetry": "A2", "relative_intensity": null, "raman_active": true, "kinetic_energy": "O 56%, Rb 30%"}, {"frequency_cm-1": 128, "symmetry": "B2 (∥ b)", "relative_intensity": 2, "raman_active": true, "kinetic_energy": "O 52%, Rb 27%, Si 16%"}, {"frequency_cm-1": 223, "symmetry": "A1 (∥ c)", "relative_intensity": 0, "raman_active": true, "kinetic_energy": "O 98%"}, {"frequency_cm-1": 241, "symmetry": "B1 (∥ a)", "relative_intensity": 0, "raman_active": true, "kinetic_energy": "O 91%"}, {"frequency_cm-1": 250, "symmetry": "A2", "relative_intensity": null, "raman_active": true, "kinetic_energy": "O 91%"}, {"frequency_cm-1": 252, "symmetry": "B2 (∥ b)", "relative_intensity": 0, "raman_active": true, "kinetic_energy": "O 97%"}, {"frequency_cm-1": 263, "symmetry": "B1 (∥ a)", "relative_intensity": 0, "raman_active": true, "kinetic_energy": "O 73%, Be 16%"}, {"frequency_cm-1": 267, "symmetry": "A2", "relative_intensity": null, "raman_active": true, "kinetic_energy": "O 72%, Be 18%"}, {"frequency_cm-1": 275, "symmetry": "A1 (∥ c)", "relative_intensity": 0, "raman_active": true, "kinetic_energy": "O 88%"}, {"frequency_cm-1": 296, "symmetry": "A2", "relative_intensity": null, "raman_active": true, "kinetic_energy": "O 92%"}, {"frequency_cm-1": 304, "symmetry": "B2 (∥ b)", "relative_intensity": 0, "raman_active": true, "kinetic_energy": "O 84%"}, {"frequency_cm-1": 315, "symmetry": "A1 (∥ c)", "relative_intensity": 0, "raman_active": true, "kinetic_energy": "O 86%"}, {"frequency_cm-1": 319, "symmetry": "B2 (∥ b)", "relative_intensity": 0, "raman_active": true, "kinetic_energy": "O 81%, Si 19%"}, {"frequency_cm-1": 344, "symmetry": "A2", "relative_intensity": null, "raman_active": true, "kinetic_energy": "O 63%, Si 29%"}, {"frequency_cm-1": 366, "symmetry": "A2", "relative_intensity": null, "raman_active": true, "kinetic_energy": "O 87%"}, {"frequency_cm-1": 367, "symmetry": "A1 (∥ c)", "relative_intensity": 0, "raman_active": true, "kinetic_energy": "O 85%"}, {"frequency_cm-1": 376, "symmetry": "B1 (∥ a)", "relative_intensity": 0, "raman_active": true, "kinetic_energy": "O 97%"}, {"frequency_cm-1": 392, "symmetry": "B2 (∥ b)", "relative_intensity": 1, "raman_active": true, "kinetic_energy": "O 88%"}, {"frequency_cm-1": 408, "symmetry": "B2 (∥ b)", "relative_intensity": 5, "raman_active": true, "kinetic_energy": "O 53%, Si 34%"}, {"frequency_cm-1": 427, "symmetry": "B2 (∥ b)", "relative_intensity": 2, "raman_active": true, "kinetic_energy": "O 60%, Si 26%"}, {"frequency_cm-1": 441, "symmetry": "A2", "relative_intensity": null, "raman_active": true, "kinetic_energy": "O 87%"}, {"frequency_cm-1": 469, "symmetry": "B1 (∥ a)", "relative_intensity": 10, "raman_active": true, "kinetic_energy": "O 64%, Si 19%, Be 17%"}, {"frequency_cm-1": 474, "symmetry": "A1 (∥ c)", "relative_intensity": 1, "raman_active": true, "kinetic_energy": "O 69%, Si 22%"}, {"frequency_cm-1": 479, "symmetry": "A1 (∥ c)", "relative_intensity": 24, "raman_active": true, "kinetic_energy": "O 69%, Si 18%"}, {"frequency_cm-1": 485, "symmetry": "B1 (∥ a)", "relative_intensity": 10, "raman_active": true, "kinetic_energy": "O 69%, Si 23%"}, {"frequency_cm-1": 490, "symmetry": "B1 (∥ a)", "relative_intensity": 6, "raman_active": true, "kinetic_energy": "O 55%, Si 37%"}, {"frequency_cm-1": 498, "symmetry": "B2 (∥ b)", "relative_intensity": 11, "raman_active": true, "kinetic_energy": "Be 64%, O 26%"}, {"frequency_cm-1": 505, "symmetry": "A2", "relative_intensity": null, "raman_active": true, "kinetic_energy": "O 51%, Si 36%"}, {"frequency_cm-1": 520, "symmetry": "B1 (∥ a)", "relative_intensity": 0, "raman_active": true, "kinetic_energy": "Be 62%, O 30%"}, {"frequency_cm-1": 545, "symmetry": "A2", "relative_intensity": null, "raman_active": true, "kinetic_energy": "Be 74%"}, {"frequency_cm-1": 547, "symmetry": "B2 (∥ b)", "relative_intensity": 18, "raman_active": true, "kinetic_energy": "O 51%, Si 32%, Be 16%"}, {"frequency_cm-1": 559, "symmetry": "A1 (∥ c)", "relative_intensity": 2, "raman_active": true, "kinetic_energy": "Be 69%, O 27%"}, {"frequency_cm-1": 647, "symmetry": "A2", "relative_intensity": null, "raman_active": true, "kinetic_energy": "O 45%, Si 43%"}, {"frequency_cm-1": 683, "symmetry": "A1 (∥ c)", "relative_intensity": 0, "raman_active": true, "kinetic_energy": "Si 74%, O 26%"}, {"frequency_cm-1": 768, "symmetry": "B2 (∥ b)", "relative_intensity": 9, "raman_active": true, "kinetic_energy": "O 48%, Be 38%"}, {"frequency_cm-1": 836, "symmetry": "A2", "relative_intensity": null, "raman_active": true, "kinetic_energy": "Si 39%, O 31%, Be 30%"}, {"frequency_cm-1": 878, "symmetry": "A1 (∥ c)", "relative_intensity": 8, "raman_active": true, "kinetic_energy": "Be 48%, Si 39%"}, {"frequency_cm-1": 881, "symmetry": "B1 (∥ a)", "relative_intensity": 8, "raman_active": true, "kinetic_energy": "Be 47%, Si 39%"}, {"frequency_cm-1": 885, "symmetry": "B1 (∥ a)", "relative_intensity": 0, "raman_active": true, "kinetic_energy": "Be 48%, Si 39%"}, {"frequency_cm-1": 889, "symmetry": "A1 (∥ c)", "relative_intensity": 0, "raman_active": true, "kinetic_energy": "Be 47%, Si 39%"}, {"frequency_cm-1": 897, "symmetry": "B2 (∥ b)", "relative_intensity": 0, "raman_active": true, "kinetic_energy": "Be 46%, Si 39%, O 15%"}, {"frequency_cm-1": 897, "symmetry": "A2", "relative_intensity": null, "raman_active": true, "kinetic_energy": "Be 45%, Si 39%, O 16%"}, {"frequency_cm-1": 1004, "symmetry": "B1 (∥ a)", "relative_intensity": 0, "raman_active": true, "kinetic_energy": "O 93%", "motion": "stretches Si–O"}, {"frequency_cm-1": 1016, "symmetry": "B2 (∥ b)", "relative_intensity": 52, "raman_active": true, "kinetic_energy": "O 74%, Si 16%", "motion": "stretches Si–O"}, {"frequency_cm-1": 1032, "symmetry": "A1 (∥ c)", "relative_intensity": 1, "raman_active": true, "kinetic_energy": "O 89%", "motion": "stretches Si–O"}, {"frequency_cm-1": 1052, "symmetry": "A2", "relative_intensity": null, "raman_active": true, "kinetic_energy": "O 56%, Be 34%", "motion": "stretches Be–O and Si–O"}, {"frequency_cm-1": 1052, "symmetry": "B2 (∥ b)", "relative_intensity": 0, "raman_active": true, "kinetic_energy": "O 56%, Be 34%", "motion": "stretches Be–O and Si–O"}, {"frequency_cm-1": 1052, "symmetry": "B1 (∥ a)", "relative_intensity": 39, "raman_active": true, "kinetic_energy": "O 56%, Be 34%", "motion": "stretches Be–O and Si–O"}, {"frequency_cm-1": 1052, "symmetry": "A1 (∥ c)", "relative_intensity": 72, "raman_active": true, "kinetic_energy": "O 56%, Be 34%", "motion": "stretches Be–O and Si–O"}, {"frequency_cm-1": 1055, "symmetry": "B1 (∥ a)", "relative_intensity": 100, "raman_active": true, "kinetic_energy": "O 56%, Be 34%", "motion": "stretches Be–O and Si–O"}, {"frequency_cm-1": 1055, "symmetry": "A1 (∥ c)", "relative_intensity": 66, "raman_active": true, "kinetic_energy": "O 56%, Be 33%", "motion": "stretches Be–O and Si–O"}, {"frequency_cm-1": 1080, "symmetry": "B1 (∥ a)", "relative_intensity": 0, "raman_active": true, "kinetic_energy": "O 85%", "motion": "stretches Si–O"}, {"frequency_cm-1": 1086, "symmetry": "B2 (∥ b)", "relative_intensity": 0, "raman_active": true, "kinetic_energy": "O 70%, Si 29%", "motion": "stretches Si–O"}, {"frequency_cm-1": 1112, "symmetry": "A2", "relative_intensity": null, "raman_active": true, "kinetic_energy": "O 68%, Si 31%", "motion": "stretches Si–O"}, {"frequency_cm-1": 1153, "symmetry": "B2 (∥ b)", "relative_intensity": 4, "raman_active": true, "kinetic_energy": "O 64%, Be 33%", "motion": "stretches Be–O and Si–O"}, {"frequency_cm-1": 1167, "symmetry": "A2", "relative_intensity": null, "raman_active": true, "kinetic_energy": "O 54%, Be 44%", "motion": "stretches Be–O"}]}, "ground_state": {"method": "r²SCAN", "program": "dft", "energy_above_hull_meV_per_atom": 2, "magnetic_order": "none"}, "notes_on_the_results": {"notes": ["The Born charges, as means over directions and each element's atoms, are 1.22 for Rb, 1.74 for Be, 3.13 for Si and −1.74 for O. A line's dipole needn't follow from the mean Born charges, since their principal values run from 0.81 to 2.22 for Be and from −3.11 to −1.16 for O."]}, "run_times": {"this_property": ["r²SCAN DFPT Γ-point phonons, permittivity and Born charges with their ground state (26 atoms, 24 k-points, further k-points of its own for the field's response): 57 s on 16 vCPUs (AMD EPYC)."]}}